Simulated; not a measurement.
{"fragment": "Ru(CH2CHCH2)2", "formula": "RuC6H10", "face": "Ru(0001)", "about": "Part of a network of reactions for the thermal atomic layer deposition of Ru on itself. The slab was cut from the crystal at rev-vdW-DF2's lattice (a = 2.711, c = 4.276 Å), and is 6.4 Å thick, with its lowest 50% of atoms held. In rev-vdW-DF2's tests of this slab with Cl, CO and an adatom, a finer k-mesh than the energies' moved an energy of adsorption by up to 0.01 eV (0.5%), a wider cell (where the site was the same) by 0.01 eV (0.6%), and more held layers by 0.07 eV (3.3%), where the percentages are of those energies' mean size.", "method": "Plane-wave PAW DFT. rev-vdW-DF2 made the structures and vibrations, from starts that learned potentials proposed, and r²SCAN+rVV10, optB88-vdW and RPBE are single points on those structures. optB88-vdW is close kin to rev-vdW-DF2, so their agreement shows little, and RPBE has no dispersion, so it binds large fragments too weakly. A star marks what is adsorbed. Each fragment is alone in its cell on a clean face, where a film that grows is crowded and rough. Energies are electronic, with no zero-point energy unless they say so. The slab is Ru64, with its lowest 32 atoms held, in a cell of 1.02 nm² by 25 Å, with a dipole correction. Its k-mesh is 2×2 shifted for structures and 3×3 shifted for energies, which are extrapolated from a Gaussian smearing of 0.2 eV. Each energy had a search for lower electronic states. rev-vdW-DF2's also tested for a magnet, and the other methods have spin only where it found one. Free molecules and solids were relaxed in rev-vdW-DF2 too, in cells and meshes of their own, and each method has one cutoff for them and the slab. Atoms count as bonded within 1.22 times the sum of their covalent radii plus 0.1 Å, and hollows of different stacking aren't told apart. Wavenumbers are with the slab held still, so by the reduced mass the stretch of a bond to one of its atoms is too low, by up to about half where that atom is much the lighter.", "search": "The learned potential PET-MAD relaxed 112 starts, which were made by docking it at random sites. It then tried 96 changes to the lowest. Another learned potential relaxed 144 more starts. DFT relaxed 6 of the proposed structures. Its state came from none of those searches' starts, but from a second search or a saddle's descent.", "known_errors": ["Against 9 binding energies of H, O and small molecules on Ru, Rh and Ir, derived from measurements, the mean absolute error was 0.33 eV (29% of the mean size) in rev-vdW-DF2, 0.49 (43%) in r²SCAN+rVV10, 0.33 (29%) in optB88-vdW and 0.29 (25%) in RPBE. In rev-vdW-DF2, all of them were too strong. RPBE's error is mostly that of NH₃ and two alkanes, which it binds too weakly or not at all. In rev-vdW-DF2, 7 differences between them of over 0.2 eV (0.61 on average) were 25% off, and 100% had the right sign. So rev-vdW-DF2 missed our pass mark (0.2 eV and 25%, with differences under 50% off and 85% right in sign). Trends between faces are barely tested. No measured case had a halogen, a precursor or a large ligand, or was on Mo or a compound.", "In all 26 whole reactions that were checked against tabulated enthalpies (of metal halides, carbonyls and RuO₄), all four methods put the way from the gaseous precursor to the film too far uphill, by a mean 1.6 to 1.9 eV a molecule (47% to 57% of the mean size). Their spread doesn't show this error, and how it's shared among the steps is unknown.", "A random 75 early fragments were searched again, about three times as hard and from another seed. In rev-vdW-DF2 that found a state over 0.1 eV lower (3% of a mean formation energy) in 6 of them, by at most 0.8 eV. The larger ones among them had had about 50 to 65 starts on PET-MAD, where later ones have 112."], "first_starts_that_became_something_else_on_PET-MAD": {"RuH(CH2CHCH2)(CH2CHCH)*": 5, "Ru(CH2CHCH2)* + CH2CHCH2*": 3, "Ru(CH2CHCH2)(CH2CHCH)* + H*": 2, "RuH(CH2CHCH2)(CH2CCH2)*": 1}, "formation_energy_eV": {"reaction": "Ru(solid) + 6 CH4(g) → Ru(CH2CHCH2)2* + 7 H2(g)", "rev-vdW-DF2": 4.78, "r²SCAN+rVV10": 4.98, "optB88-vdW": 4.9, "RPBE": 7.35, "range": "2.57 eV, 47% of their mean size (0.20 eV without RPBE)", "signs": "agree"}, "in_rev-vdW-DF2": {"bonded": "Ru to 4 Ru; C to 3 Ru; C to 1 Ru (×4)", "bonds_to_the_slab_Å": {"Ru1–Ru(s)": [2.37, 2.37, 2.82, 2.96], "C2–Ru(s)": [2.21, 2.36, 2.5], "C5–Ru(s)": [2.3], "C10–Ru(s)": [2.21], "C13–Ru(s)": [2.42], "C15–Ru(s)": [2.16]}, "own_bonds_Å": {"C2–C5": 1.46, "Ru1–C7": 2.09, "C5–C7": 1.45, "Ru1–C10": 2.2, "Ru1–H12": 1.87, "C10–H12": 1.17, "C10–C13": 1.46, "C13–C15": 1.44}, "bader_charge_e": -0.56, "bader_charges_e": {"Ru1": 0.29, "C2": -0.27, "C5": -0.1, "C7": -0.18, "C10": -0.25, "C13": -0.12, "C15": -0.14}, "work_function_eV": {"clean": 5.3, "with_it": 4.12}, "d_band_centre_of_the_bonded_atoms_when_clean_eV": -1.46, "largest_move_of_a_slab_atom_Å": 0.18, "wavenumbers_cm-1": "62 98 101 142 150 187 193 203 221 257 296 368 376 420 460 501 520 620 660 691 710 806 893 898 907 914 920 943 1004 1057 1122 1148 1153 1155 1170 1250 1272 1350 1388 1395 1418 2235 2535 2712 2816 2937 2982 3002 3010 3027 3062", "poses_and_their_eV_above_it_on_the_structures_mesh": [["Ru to 4 Ru; C to 3 Ru; C to 1 Ru (×4)", 0.0], ["Ru to 3 Ru; C to 1 Ru (×3); H to 1 Ru (×2); C to 2 Ru", 0.2], ["Ru to 3 Ru; C to 1 Ru (×3); H to 1 Ru; C to 2 Ru", 0.27], ["Ru to 4 Ru; C to 1 Ru (×2); C to 3 Ru; H to 1 Ru (×2)", 0.39], ["Ru to 3 Ru; C to 1 Ru (×2); C to 3 Ru; H to 1 Ru", 0.43]], "structure_Å": "Ru1 0.00 0.00 1.83; C2 -1.22 -3.27 1.81; H3 -1.23 -4.39 2.01; H4 -2.21 -2.83 2.10; C5 -0.10 -2.60 2.45; H6 0.82 -3.19 2.57; C7 -0.23 -1.45 3.32; H8 0.54 -1.36 4.10; H9 -1.24 -1.26 3.72; C10 0.01 2.15 2.31; H11 -0.90 2.64 2.68; H12 0.30 1.34 3.11; C13 1.14 3.04 2.07; H14 2.14 2.57 2.19; C15 1.09 4.47 2.20; H16 0.14 4.89 2.56; H17 1.96 4.94 2.67; Ru(s) -0.01 2.23 0.10; Ru(s) 1.51 -0.17 0.02; Ru(s) -0.03 -2.43 0.15; Ru(s) -1.52 -0.13 0.01; Ru(s) -1.33 -4.79 0.01; Ru(s) -2.75 -2.45 0.01; Ru(s) 1.32 4.59 0.05"}, "run_times": ["a search for a fragment's poses with the learned potential PET-MAD (81 atoms): 751 s on 16 vCPUs (AMD EPYC).", "relaxations with a learned potential, and not DFT (81 atoms): 28 s on one shared H100.", "rev-vdW-DF2 relaxation of a slab, 7 runs (64 to 81 atoms): 29 to 922 s each on 16 vCPUs (AMD EPYC, Intel Xeon).", "rev-vdW-DF2 single point on a slab, with a search for lower electronic states, 3 runs (64 to 81 atoms): 18 to 575 s each on 16 vCPUs (AMD EPYC).", "r²SCAN+rVV10 single point on a slab, with a search for lower electronic states, 2 runs (64 to 81 atoms): 115 to 133 s each on 16 vCPUs (AMD EPYC).", "optB88-vdW single point on a slab, with a search for lower electronic states, 2 runs (64 to 81 atoms): 35 to 64 s each on 16 vCPUs (AMD EPYC).", "RPBE single point on a slab, with a search for lower electronic states, 2 runs (64 to 81 atoms): 31 to 71 s each on 16 vCPUs (AMD EPYC).", "rev-vdW-DF2 force constants of an adsorbate by finite differences in the DFT code, 3 runs (81 atoms): 536 to 1,028 s each on 16 vCPUs (AMD EPYC, Intel Xeon)."]}